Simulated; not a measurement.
{"formula": "Na2TlPaTe4", "space_group": "P2/m", "property": "Bader charges", "method": {"name": "r²SCAN+rVV10, with Bader's analysis of the density", "program": "our DFT code", "known_error": "In our tests on over 100 crystals, our DFT code's and VASP's mean charges of an element differed by 0.01 e in the median, and by about 0.3 e at most, in perchlorates, where our DFT code's match a calculation with all the electrons."}, "notes": ["Sites are numbered by element in the order of the structure's list, and are given only where an element's atoms differ by 0.05 e or more.", "A Bader charge is not an oxidation state: in a salt it's usually smaller, and in an alloy it also counts how the atoms share the space.", "Our own script averages the atoms' charges, and gives any maximum of the density on a bond between two like atoms of a non-metal or metalloid to those atoms.", "The values leave out spin–orbit coupling.", "The remaining notes are on the crystal's structure and ground state.", "Few compounds of Pa have been made, so a missing competing phase is likelier than usual.", "The ground state's two gaps alone don't show whether spin–orbit coupling has inverted the bands.", "With spin–orbit coupling a gap in r²SCAN+rVV10 is usually too narrow, unless the bands are inverted, so it needn't be nearer the real one than the gap without."], "caution": "The crystal's structure or ground state is in some doubt; see the notes after the results.", "structure": {"cell": {"a": 7.548, "b": 4.518, "c": 8.213, "beta": 108.95}, "sites": [["Na", "1a", 0, 0, 0], ["Na", "1f", 0, 0.5, 0.5], ["Tl", "1e", 0.5, 0.5, 0], ["Pa", "1g", 0.5, 0, 0.5], ["Te", "2m", 0.2623, 0, 0.7195], ["Te", "2n", 0.2665, 0.5, 0.276]], "relaxed_in": "r²SCAN+rVV10", "starting_structure": "a calculated one from the Alexandria database"}, "values": {"mean_charges_e": {"Na": 0.86, "Tl": 0.42, "Pa": 1.9, "Te": -1.01}, "charges_of_unlike_sites_e": {"Te1": -0.96, "Te2": -1.05}, "mean_basin_volumes_Å3": {"Na": 10.6, "Tl": 30.1, "Pa": 22.7, "Te": 47.7}}, "ground_state": {"method": "r²SCAN+rVV10", "program": "our DFT code", "energy_above_hull_meV_per_atom": 33, "magnetic_order": "none"}, "notes_on_the_results": {"notes": ["The remaining notes are on the crystal's structure and ground state.", "In r²SCAN+rVV10, a gap as narrow as this crystal's is often half the real one, or less."]}, "run_times": {"this_property": ["Our DFT code, r²SCAN+rVV10 single point with Bader charges (8 atoms, 140 k-points): 62 s on 4 vCPUs (Intel Xeon)."]}}